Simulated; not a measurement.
{"material": "amorphous La₀.₇B₀.₃O₁.₂₉N₀.₁₄ on GaN", "family": "amorphous insulators on GaN and silicon carbide", "design": {"channel": "GaN", "host": "La", "guest": "B", "share": 0.3, "nitrogen": 0.1}, "what": "one periodic stack of amorphous La₀.₇B₀.₃O₁.₂₉N₀.₁₄ and GaN(0001), with two interfaces", "formula": "Ga120La30B13H18N127O63", "method": "Quenched from the melt with the learned potential PET-MAD, and partly relaxed in r²SCAN with the channel's inner planes held. The barriers use this stack's line-up, HSE06 edges for the channel, and dielectric-dependent PBE0 edges for the vibrating glass. The channel is two mirrored halves, whose backs are capped with hydrogen and face each other across a gap.", "check_against_measurements": {"summary": "Barriers for holes were compared with 18 photoemission values from three groups, mostly of simple oxides on GaN. A change of insulator within one group's values was 0.63 eV off, against 1.03 eV for predicting no change, but among the metal oxides alone it was hardly better than predicting no change. Barriers for electrons failed the same check (1.6 eV off, no better than no change), and oxynitrides, the interface's own dipole and the other properties are unchecked.", "properties": {"barrier for holes": {"bar": "missed, with an error in a change of 0.63 eV, where 0.5 was allowed and predicting no change gives 1.03", "least_change_taken_as_resolved": "0.65 eV"}}, "failed": {"barrier for electrons": "an error in a change of 1.63 eV, against a bar of 0.50 and 1.60 for predicting no change"}}, "known_limit": "Against 12 measured cases on GaN and SiC, ten of this method's conduction edges were within about 0.8 eV, as often high as low. MgO's was about 3 eV too low, and that of an oxide of Al and Ti 1.5 eV too high. So a change in the barrier for electrons between insulators was no better than predicting none.", "caveats": ["By our own rule, a cell is partly crystallised if its cations' strongest Bragg peak is over half a perfect crystal's. Glassy ones have 0.15 to 0.4 of it, and some lie between.", "The hybrid's gaps of these glasses can miss those of real films by about 2 eV either way. Silica's is 9.9 eV against a measured 8.9 (Afanas'ev and Stesmans, 2000), and MgO's barriers on GaN are 2.3 eV for holes and 0.1 for electrons, against a measured 1.2 and 2.8 (Supardan and colleagues, 2019)."], "against_photoemission": "This very pair wasn't compared. In the check's La₂O₃ on GaN, the barrier for holes is 0.97 eV below one group's measured value. Nitrogen moves the valence edge, and this design may miss by another amount.", "quench_ps": 13.8, "partly_crystallised": false, "strongest_bragg_peak_of_the_cations": 0.272, "barriers_ev": {"electrons": 2.632, "holes": -0.885}, "r2scan_gap_at_one_k_point_ev": 0.893, "largest_force_left_ev_angstrom": 0.049, "structure_from_learned_potential": {"lattice_angstrom": [[9.567, 5.524, 0.0], [-9.567, 5.524, 0.0], [0.0, 0.0, 47.521]], "sites_fractional": [["Ga", 0.0042, 0.5011, 0.5927], ["Ga", 0.1694, 0.8391, 0.5903], ["Ga", 0.009, 0.0002, 0.5896], ["Ga", 0.165, 0.3274, 0.5886], ["Ga", 0.3363, 0.6722, 0.5819], ["Ga", 0.3382, 0.1679, 0.5883], ["Ga", 0.5042, 0.5016, 0.5819], ["Ga", 0.6641, 0.8311, 0.5916], ["Ga", 0.5041, 0.0086, 0.5945], ["Ga", 0.6752, 0.341, 0.5934], ["Ga", 0.8376, 0.6765, 0.5907], ["Ga", 0.8397, 0.1663, 0.594], ["N", 0.1677, 0.6695, 0.5772], ["N", 0.3377, 0.0021, 0.577], ["N", 0.1717, 0.1681, 0.5745], ["N", 0.3338, 0.5004, 0.5776], ["N", 0.5032, 0.8395, 0.5767], ["N", 0.5063, 0.3353, 0.5768], ["N", 0.6678, 0.6696, 0.5759], ["N", 0.836, 0.9975, 0.579], ["N", 0.6746, 0.1728, 0.579], ["N", 0.8393, 0.507, 0.5784], ["N", 0.0042, 0.8351, 0.5754], ["N", 0.0022, 0.3343, 0.5777], ["Ga", 0.1634, 0.6668, 0.5351], ["Ga", 0.3343, 0.9995, 0.5359], ["Ga", 0.1667, 0.1657, 0.5345], ["Ga", 0.3315, 0.4983, 0.5338], ["Ga", 0.5033, 0.8376, 0.5351], ["Ga", 0.5014, 0.3309, 0.5348], ["Ga", 0.6699, 0.6699, 0.5346], ["Ga", 0.8344, 0.0008, 0.5368], ["Ga", 0.6683, 0.1676, 0.5373], ["Ga", 0.8337, 0.5006, 0.5368], ["Ga", 0.0005, 0.8338, 0.5352], ["Ga", 0.9984, 0.3328, 0.5363], ["N", 0.0, 0.5, 0.5223], ["N", 0.1667, 0.8333, 0.5223], ["N", 0.0, 0.0, 0.5223], ["N", 0.1667, 0.3333, 0.5223], ["N", 0.3333, 0.6667, 0.5223], ["N", 0.3333, 0.1667, 0.5223], ["N", 0.5, 0.5, 0.5223], ["N", 0.6667, 0.8333, 0.5223], ["N", 0.5, 0.0, 0.5223], ["N", 0.6667, 0.3333, 0.5223], ["N", 0.8333, 0.6667, 0.5223], ["N", 0.8333, 0.1667, 0.5223], ["Ga", 0.0, 0.5, 0.4811], ["Ga", 0.1667, 0.8333, 0.4811], ["Ga", 0.0, 0.0, 0.4811], ["Ga", 0.1667, 0.3333, 0.4811], ["Ga", 0.3333, 0.6667, 0.4811], ["Ga", 0.3333, 0.1667, 0.4811], ["Ga", 0.5, 0.5, 0.4811], ["Ga", 0.6667, 0.8333, 0.4811], ["Ga", 0.5, 0.0, 0.4811], ["Ga", 0.6667, 0.3333, 0.4811], ["Ga", 0.8333, 0.6667, 0.4811], ["Ga", 0.8333, 0.1667, 0.4811], ["N", 0.1667, 0.6667, 0.4676], ["N", 0.3333, 1.0, 0.4676], ["N", 0.1667, 0.1667, 0.4676], ["N", 0.3333, 0.5, 0.4676], ["N", 0.5, 0.8333, 0.4676], ["N", 0.5, 0.3333, 0.4676], ["N", 0.6667, 0.6667, 0.4676], ["N", 0.8333, 1.0, 0.4676], ["N", 0.6667, 0.1667, 0.4676], ["N", 0.8333, 0.5, 0.4676], ["N", 0.0, 0.8333, 0.4676], ["N", 1.0, 0.3333, 0.4676], ["Ga", 0.1667, 0.6667, 0.4265], ["Ga", 0.3333, 1.0, 0.4265], ["Ga", 0.1667, 0.1667, 0.4265], ["Ga", 0.3333, 0.5, 0.4265], ["Ga", 0.5, 0.8333, 0.4265], ["Ga", 0.5, 0.3333, 0.4265], ["Ga", 0.6667, 0.6667, 0.4265], ["Ga", 0.8333, 1.0, 0.4265], ["Ga", 0.6667, 0.1667, 0.4265], ["Ga", 0.8333, 0.5, 0.4265], ["Ga", 0.0, 0.8333, 0.4265], ["Ga", 1.0, 0.3333, 0.4265], ["N", 0.0, 0.5, 0.413], ["N", 0.1667, 0.8333, 0.413], ["N", 0.0, 0.0, 0.413], ["N", 0.1667, 0.3333, 0.413], ["N", 0.3333, 0.6667, 0.413], ["N", 0.3333, 0.1667, 0.413], ["N", 0.5, 0.5, 0.413], ["N", 0.6667, 0.8333, 0.413], ["N", 0.5, 0.0, 0.413], ["N", 0.6667, 0.3333, 0.413], ["N", 0.8333, 0.6667, 0.413], ["N", 0.8333, 0.1667, 0.413], ["Ga", 0.0, 0.5, 0.3718], ["Ga", 0.1667, 0.8333, 0.3718], ["Ga", 0.0, 0.0, 0.3718], ["Ga", 0.1667, 0.3333, 0.3718], ["Ga", 0.3333, 0.6667, 0.3718], ["Ga", 0.3333, 0.1667, 0.3718], ["Ga", 0.5, 0.5, 0.3718], ["Ga", 0.6667, 0.8333, 0.3718], ["Ga", 0.5, 0.0, 0.3718], ["Ga", 0.6667, 0.3333, 0.3718], ["Ga", 0.8333, 0.6667, 0.3718], ["Ga", 0.8333, 0.1667, 0.3718], ["N", 0.1667, 0.6667, 0.3583], ["N", 0.3333, 1.0, 0.3583], ["N", 0.1667, 0.1667, 0.3583], ["N", 0.3333, 0.5, 0.3583], ["N", 0.5, 0.8333, 0.3583], ["N", 0.5, 0.3333, 0.3583], ["N", 0.6667, 0.6667, 0.3583], ["N", 0.8333, 1.0, 0.3583], ["N", 0.6667, 0.1667, 0.3583], ["N", 0.8333, 0.5, 0.3583], ["N", 0.0, 0.8333, 0.3583], ["N", 1.0, 0.3333, 0.3583], ["H", 0.3333, 1.0, 0.3369], ["H", 0.1667, 0.1667, 0.3369], ["H", 0.3333, 0.5, 0.3369], ["H", 0.5, 0.8333, 0.3369], ["H", 0.6667, 0.6667, 0.3369], ["H", 0.6667, 0.1667, 0.3369], ["H", 0.8333, 0.5, 0.3369], ["H", 0.0, 0.8333, 0.3369], ["H", 1.0, 0.3333, 0.3369], ["Ga", 0.9974, 0.4973, 0.0069], ["Ga", 0.1731, 0.8371, 0.9987], ["Ga", 0.0042, 0.003, 0.0005], ["Ga", 0.1691, 0.3299, 0.0014], ["Ga", 0.3333, 0.6603, 0.0001], ["Ga", 0.3352, 0.1673, 0.0023], ["Ga", 0.4963, 0.4993, 0.0034], ["Ga", 0.6672, 0.8278, 0.9967], ["Ga", 0.4934, 0.9952, 0.0019], ["Ga", 0.6538, 0.3262, 0.9988], ["Ga", 0.8338, 0.6668, 0.9983], ["Ga", 0.8269, 0.161, 0.9978], ["N", 0.1667, 0.6657, 0.0125], ["N", 0.3307, 0.9991, 0.0151], ["N", 0.1665, 0.1651, 0.0156], ["N", 0.328, 0.4961, 0.0154], ["N", 0.4995, 0.8286, 0.0127], ["N", 0.4988, 0.3346, 0.0154], ["N", 0.6691, 0.6656, 0.0134], ["N", 0.8331, 0.9975, 0.012], ["N", 0.6631, 0.165, 0.0127], ["N", 0.8273, 0.4944, 0.0117], ["N", 0.0027, 0.8326, 0.0118], ["N", 0.9982, 0.3292, 0.0122], ["Ga", 0.1689, 0.6688, 0.0551], ["Ga", 0.3329, 1.0, 0.0555], ["Ga", 0.1667, 0.1661, 0.0557], ["Ga", 0.3326, 0.4995, 0.0558], ["Ga", 0.501, 0.8326, 0.0542], ["Ga", 0.4999, 0.3333, 0.0557], ["Ga", 0.6677, 0.6679, 0.0545], ["Ga", 0.8329, 0.9991, 0.0538], ["Ga", 0.6665, 0.1668, 0.0542], ["Ga", 0.8301, 0.4994, 0.0548], ["Ga", 0.0007, 0.8335, 0.0539], ["Ga", 0.9996, 0.3305, 0.0551], ["N", 0.0, 0.5, 0.0681], ["N", 0.1667, 0.8333, 0.0681], ["N", 0.0, 0.0, 0.0681], ["N", 0.1667, 0.3333, 0.0681], ["N", 0.3333, 0.6667, 0.0681], ["N", 0.3333, 0.1667, 0.0681], ["N", 0.5, 0.5, 0.0681], ["N", 0.6667, 0.8333, 0.0681], ["N", 0.5, 0.0, 0.0681], ["N", 0.6667, 0.3333, 0.0681], ["N", 0.8333, 0.6667, 0.0681], ["N", 0.8333, 0.1667, 0.0681], ["Ga", 0.0, 0.5, 0.1093], ["Ga", 0.1667, 0.8333, 0.1093], ["Ga", 0.0, 0.0, 0.1093], ["Ga", 0.1667, 0.3333, 0.1093], ["Ga", 0.3333, 0.6667, 0.1093], ["Ga", 0.3333, 0.1667, 0.1093], ["Ga", 0.5, 0.5, 0.1093], ["Ga", 0.6667, 0.8333, 0.1093], ["Ga", 0.5, 0.0, 0.1093], ["Ga", 0.6667, 0.3333, 0.1093], ["Ga", 0.8333, 0.6667, 0.1093], ["Ga", 0.8333, 0.1667, 0.1093], ["N", 0.1667, 0.6667, 0.1228], ["N", 0.3333, 1.0, 0.1228], ["N", 0.1667, 0.1667, 0.1228], ["N", 0.3333, 0.5, 0.1228], ["N", 0.5, 0.8333, 0.1228], ["N", 0.5, 0.3333, 0.1228], ["N", 0.6667, 0.6667, 0.1228], ["N", 0.8333, 1.0, 0.1228], ["N", 0.6667, 0.1667, 0.1228], ["N", 0.8333, 0.5, 0.1228], ["N", 0.0, 0.8333, 0.1228], ["N", 1.0, 0.3333, 0.1228], ["Ga", 0.1667, 0.6667, 0.164], ["Ga", 0.3333, 1.0, 0.164], ["Ga", 0.1667, 0.1667, 0.164], ["Ga", 0.3333, 0.5, 0.164], ["Ga", 0.5, 0.8333, 0.164], ["Ga", 0.5, 0.3333, 0.164], ["Ga", 0.6667, 0.6667, 0.164], ["Ga", 0.8333, 1.0, 0.164], ["Ga", 0.6667, 0.1667, 0.164], ["Ga", 0.8333, 0.5, 0.164], ["Ga", 0.0, 0.8333, 0.164], ["Ga", 1.0, 0.3333, 0.164], ["N", 0.0, 0.5, 0.1774], ["N", 0.1667, 0.8333, 0.1774], ["N", 0.0, 0.0, 0.1774], ["N", 0.1667, 0.3333, 0.1774], ["N", 0.3333, 0.6667, 0.1774], ["N", 0.3333, 0.1667, 0.1774], ["N", 0.5, 0.5, 0.1774], ["N", 0.6667, 0.8333, 0.1774], ["N", 0.5, 0.0, 0.1774], ["N", 0.6667, 0.3333, 0.1774], ["N", 0.8333, 0.6667, 0.1774], ["N", 0.8333, 0.1667, 0.1774], ["Ga", 0.0, 0.5, 0.2186], ["Ga", 0.1667, 0.8333, 0.2186], ["Ga", 0.0, 0.0, 0.2186], ["Ga", 0.1667, 0.3333, 0.2186], ["Ga", 0.3333, 0.6667, 0.2186], ["Ga", 0.3333, 0.1667, 0.2186], ["Ga", 0.5, 0.5, 0.2186], ["Ga", 0.6667, 0.8333, 0.2186], ["Ga", 0.5, 0.0, 0.2186], ["Ga", 0.6667, 0.3333, 0.2186], ["Ga", 0.8333, 0.6667, 0.2186], ["Ga", 0.8333, 0.1667, 0.2186], ["N", 0.1667, 0.6667, 0.2321], ["N", 0.3333, 1.0, 0.2321], ["N", 0.1667, 0.1667, 0.2321], ["N", 0.3333, 0.5, 0.2321], ["N", 0.5, 0.8333, 0.2321], ["N", 0.5, 0.3333, 0.2321], ["N", 0.6667, 0.6667, 0.2321], ["N", 0.8333, 1.0, 0.2321], ["N", 0.6667, 0.1667, 0.2321], ["N", 0.8333, 0.5, 0.2321], ["N", 0.0, 0.8333, 0.2321], ["N", 1.0, 0.3333, 0.2321], ["H", 0.3333, 1.0, 0.2535], ["H", 0.1667, 0.1667, 0.2535], ["H", 0.3333, 0.5, 0.2535], ["H", 0.5, 0.8333, 0.2535], ["H", 0.6667, 0.6667, 0.2535], ["H", 0.6667, 0.1667, 0.2535], ["H", 0.8333, 0.5, 0.2535], ["H", 0.0, 0.8333, 0.2535], ["H", 1.0, 0.3333, 0.2535], ["O", 0.5938, 0.3155, 0.9612], ["La", 0.8612, 0.7253, 0.7834], ["La", 0.0149, 0.8432, 0.9284], ["O", 0.2345, 0.6497, 0.8599], ["La", 0.8934, 0.5918, 0.657], ["O", 0.8915, 0.4063, 0.686], ["B", 0.0856, 0.1119, 0.8776], ["N", 0.4334, 0.6584, 0.6989], ["O", 0.6257, 0.8023, 0.6293], ["O", 0.1281, 0.7095, 0.7148], ["O", 0.071, 0.9808, 0.8846], ["O", 0.8437, 0.3481, 0.842], ["O", 0.765, 0.596, 0.8328], ["B", 0.1873, 0.1674, 0.6292], ["La", 0.2168, 0.0464, 0.7925], ["O", 0.5236, 0.4205, 0.8266], ["O", 0.044, 0.8734, 0.6689], ["O", 0.2061, 0.8387, 0.9598], ["B", 0.4625, 0.2437, 0.9485], ["O", 0.7804, 0.1548, 0.7772], ["O", 0.0059, 0.4312, 0.9038], ["La", 0.0628, 0.8802, 0.7205], ["N", 0.6381, 0.3741, 0.7537], ["B", 0.4044, 0.5655, 0.9499], ["O", 0.9185, 0.5288, 0.7841], ["N", 0.5036, 0.0116, 0.633], ["O", 0.469, 0.1216, 0.7904], ["O", 0.3245, 0.1965, 0.6274], ["La", 0.9635, 0.1425, 0.8005], ["La", 0.5935, 0.876, 0.792], ["O", 0.2035, 0.2566, 0.7877], ["O", 0.3354, 0.4996, 0.8544], ["La", 0.7881, 0.0256, 0.7285], ["O", 0.1361, 0.4638, 0.7429], ["O", 0.6132, 0.6546, 0.8097], ["O", 0.7081, 0.8148, 0.7589], ["O", 0.4537, 0.4542, 0.7524], ["La", 0.6555, 0.5788, 0.9296], ["O", 0.8679, 0.6725, 0.7356], ["B", 0.1951, 0.1755, 0.9601], ["O", 0.1571, 0.4755, 0.824], ["N", 0.2968, 0.3873, 0.6861], ["B", 0.0937, 0.9093, 0.6421], ["O", 0.1067, 0.8265, 0.7723], ["O", 0.0808, 0.7218, 0.901], ["O", 0.3217, 0.6149, 0.9617], ["O", 0.4741, 0.5132, 0.9653], ["O", 0.4679, 0.2354, 0.9191], ["O", 0.8348, 0.8684, 0.7026], ["La", 0.6609, 0.6596, 0.7184], ["O", 0.5141, 0.9313, 0.7447], ["La", 0.4897, 0.3468, 0.6651], ["La", 0.2308, 0.6308, 0.9109], ["La", 0.1389, 0.6728, 0.8069], ["O", 0.8177, 0.7148, 0.8976], ["La", 0.8742, 0.8535, 0.8524], ["O", 0.7552, 0.963, 0.8298], ["La", 0.8389, 0.927, 0.6559], ["O", 0.3594, 0.6895, 0.786], ["O", 0.0099, 0.1195, 0.8555], ["O", 0.8157, 0.1587, 0.9597], ["O", 0.6808, 0.5435, 0.6804], ["O", 0.4222, 0.5692, 0.9214], ["B", 0.3404, 0.9011, 0.9459], ["O", 0.267, 0.0926, 0.7394], ["O", 0.6603, 0.9726, 0.6801], ["O", 0.9812, 0.184, 0.6987], ["La", 0.6873, 0.181, 0.6594], ["B", 0.3639, 0.5229, 0.6923], ["La", 0.0547, 0.3494, 0.6643], ["B", 0.5421, 0.4097, 0.7543], ["La", 0.766, 0.1337, 0.8614], ["O", 0.0476, 0.7549, 0.8429], ["O", 0.8158, 0.0498, 0.9023], ["La", 0.9921, 0.2434, 0.9249], ["O", 0.1663, 0.2813, 0.6268], ["N", 0.3294, 0.1849, 0.9623], ["B", 0.2392, 0.5388, 0.8475], ["O", 0.1476, 0.8362, 0.629], ["O", 0.0696, 0.0461, 0.9617], ["La", 0.9362, 0.4966, 0.7333], ["O", 0.5277, 0.2008, 0.6909], ["O", 0.6428, 0.1818, 0.901], ["N", 0.074, 0.0237, 0.6291], ["O", 0.5735, 0.0744, 0.8291], ["La", 0.393, 0.3307, 0.8713], ["O", 0.3108, 0.1319, 0.8507], ["O", 0.9794, 0.9385, 0.8079], ["La", 0.3119, 0.7037, 0.737], ["La", 0.1718, 0.2695, 0.734], ["La", 0.9034, 0.5429, 0.8727], ["B", 0.4575, 0.0395, 0.8136], ["La", 0.3577, 0.4815, 0.8009], ["O", 0.0216, 0.5029, 0.6309], ["La", 0.4639, 0.8188, 0.656], ["O", 0.9875, 0.0734, 0.7535], ["O", 0.458, 0.9813, 0.9638], ["O", 0.8647, 0.1615, 0.6328], ["La", 0.2505, 0.9113, 0.8685], ["La", 0.722, 0.3161, 0.8007], ["O", 0.8461, 0.669, 0.9598], ["B", 0.632, 0.5558, 0.824], ["O", 0.1657, 0.2229, 0.8951], ["O", 0.177, 0.2921, 0.9624], ["N", 0.3642, 0.8794, 0.9178], ["O", 0.3308, 0.9209, 0.8188], ["B", 0.5993, 0.2732, 0.9048], ["O", 0.6628, 0.8149, 0.9586], ["O", 0.6569, 0.4065, 0.8941], ["La", 0.4874, 0.122, 0.7366], ["O", 0.839, 0.7237, 0.6273], ["O", 0.6753, 0.37, 0.6318], ["La", 0.6252, 0.972, 0.9319]]}, "structure_after_r2scan": {"lattice_angstrom": [[9.567, 5.524, 0.0], [-9.567, 5.524, 0.0], [0.0, 0.0, 47.521]], "sites_fractional": [["Ga", 0.004, 0.5009, 0.5931], ["Ga", 0.1694, 0.8395, 0.5908], ["Ga", 0.008, 0.9994, 0.5904], ["Ga", 0.1636, 0.3269, 0.5889], ["Ga", 0.337, 0.673, 0.5826], ["Ga", 0.3382, 0.1685, 0.5889], ["Ga", 0.5054, 0.5023, 0.5834], ["Ga", 0.6658, 0.8317, 0.5925], ["Ga", 0.5049, 0.0094, 0.5951], ["Ga", 0.6757, 0.3406, 0.5938], ["Ga", 0.8384, 0.6753, 0.5911], ["Ga", 0.8384, 0.1668, 0.594], ["N", 0.1684, 0.6702, 0.5773], ["N", 0.3375, 0.0029, 0.5771], ["N", 0.1715, 0.1681, 0.5746], ["N", 0.334, 0.5004, 0.5777], ["N", 0.5044, 0.8392, 0.5768], ["N", 0.5063, 0.3356, 0.5769], ["N", 0.6684, 0.6695, 0.5761], ["N", 0.8365, 0.9983, 0.5788], ["N", 0.6746, 0.1734, 0.5787], ["N", 0.8396, 0.5063, 0.5782], ["N", 0.0047, 0.8358, 0.5754], ["N", 0.0023, 0.3348, 0.5774], ["Ga", 0.1635, 0.667, 0.5356], ["Ga", 0.3343, 0.9997, 0.5364], ["Ga", 0.1666, 0.1655, 0.5349], ["Ga", 0.3318, 0.4983, 0.5344], ["Ga", 0.5036, 0.8378, 0.5357], ["Ga", 0.5015, 0.3312, 0.5353], ["Ga", 0.6697, 0.6697, 0.5352], ["Ga", 0.8344, 0.0008, 0.5372], ["Ga", 0.6683, 0.1678, 0.5376], ["Ga", 0.8338, 0.5005, 0.5372], ["Ga", 0.0006, 0.8341, 0.5356], ["Ga", 0.9983, 0.3329, 0.5366], ["N", 0.0, 0.5, 0.5223], ["N", 0.1667, 0.8333, 0.5223], ["N", 0.0, 0.0, 0.5223], ["N", 0.1667, 0.3333, 0.5223], ["N", 0.3333, 0.6667, 0.5223], ["N", 0.3333, 0.1667, 0.5223], ["N", 0.5, 0.5, 0.5223], ["N", 0.6667, 0.8333, 0.5223], ["N", 0.5, 0.0, 0.5223], ["N", 0.6667, 0.3333, 0.5223], ["N", 0.8333, 0.6667, 0.5223], ["N", 0.8333, 0.1667, 0.5223], ["Ga", 0.0, 0.5, 0.4811], ["Ga", 0.1667, 0.8333, 0.4811], ["Ga", 0.0, 0.0, 0.4811], ["Ga", 0.1667, 0.3333, 0.4811], ["Ga", 0.3333, 0.6667, 0.4811], ["Ga", 0.3333, 0.1667, 0.4811], ["Ga", 0.5, 0.5, 0.4811], ["Ga", 0.6667, 0.8333, 0.4811], ["Ga", 0.5, 0.0, 0.4811], ["Ga", 0.6667, 0.3333, 0.4811], ["Ga", 0.8333, 0.6667, 0.4811], ["Ga", 0.8333, 0.1667, 0.4811], ["N", 0.1667, 0.6667, 0.4676], ["N", 0.3333, 1.0, 0.4676], ["N", 0.1667, 0.1667, 0.4676], ["N", 0.3333, 0.5, 0.4676], ["N", 0.5, 0.8333, 0.4676], ["N", 0.5, 0.3333, 0.4676], ["N", 0.6667, 0.6667, 0.4676], ["N", 0.8333, 1.0, 0.4676], ["N", 0.6667, 0.1667, 0.4676], ["N", 0.8333, 0.5, 0.4676], ["N", 0.0, 0.8333, 0.4676], ["N", 1.0, 0.3333, 0.4676], ["Ga", 0.1667, 0.6667, 0.4265], ["Ga", 0.3333, 1.0, 0.4265], ["Ga", 0.1667, 0.1667, 0.4265], ["Ga", 0.3333, 0.5, 0.4265], ["Ga", 0.5, 0.8333, 0.4265], ["Ga", 0.5, 0.3333, 0.4265], ["Ga", 0.6667, 0.6667, 0.4265], ["Ga", 0.8333, 1.0, 0.4265], ["Ga", 0.6667, 0.1667, 0.4265], ["Ga", 0.8333, 0.5, 0.4265], ["Ga", 0.0, 0.8333, 0.4265], ["Ga", 1.0, 0.3333, 0.4265], ["N", 0.0, 0.5, 0.413], ["N", 0.1667, 0.8333, 0.413], ["N", 0.0, 0.0, 0.413], ["N", 0.1667, 0.3333, 0.413], ["N", 0.3333, 0.6667, 0.413], ["N", 0.3333, 0.1667, 0.413], ["N", 0.5, 0.5, 0.413], ["N", 0.6667, 0.8333, 0.413], ["N", 0.5, 0.0, 0.413], ["N", 0.6667, 0.3333, 0.413], ["N", 0.8333, 0.6667, 0.413], ["N", 0.8333, 0.1667, 0.413], ["Ga", 0.0, 0.5, 0.3718], ["Ga", 0.1667, 0.8333, 0.3718], ["Ga", 0.0, 0.0, 0.3718], ["Ga", 0.1667, 0.3333, 0.3718], ["Ga", 0.3333, 0.6667, 0.3718], ["Ga", 0.3333, 0.1667, 0.3718], ["Ga", 0.5, 0.5, 0.3718], ["Ga", 0.6667, 0.8333, 0.3718], ["Ga", 0.5, 0.0, 0.3718], ["Ga", 0.6667, 0.3333, 0.3718], ["Ga", 0.8333, 0.6667, 0.3718], ["Ga", 0.8333, 0.1667, 0.3718], ["N", 0.1667, 0.6667, 0.3583], ["N", 0.3333, 1.0, 0.3583], ["N", 0.1667, 0.1667, 0.3583], ["N", 0.3333, 0.5, 0.3583], ["N", 0.5, 0.8333, 0.3583], ["N", 0.5, 0.3333, 0.3583], ["N", 0.6667, 0.6667, 0.3583], ["N", 0.8333, 1.0, 0.3583], ["N", 0.6667, 0.1667, 0.3583], ["N", 0.8333, 0.5, 0.3583], ["N", 0.0, 0.8333, 0.3583], ["N", 1.0, 0.3333, 0.3583], ["H", 0.3333, 1.0, 0.3369], ["H", 0.1667, 0.1667, 0.3369], ["H", 0.3333, 0.5, 0.3369], ["H", 0.5, 0.8333, 0.3369], ["H", 0.6667, 0.6667, 0.3369], ["H", 0.6667, 0.1667, 0.3369], ["H", 0.8333, 0.5, 0.3369], ["H", 0.0, 0.8333, 0.3369], ["H", 1.0, 0.3333, 0.3369], ["Ga", 0.9957, 0.4974, 0.006], ["Ga", 0.171, 0.8371, 0.998], ["Ga", 0.0021, 0.003, 0.0002], ["Ga", 0.167, 0.3302, 0.0009], ["Ga", 0.3316, 0.6603, 0.9993], ["Ga", 0.3324, 0.167, 0.0019], ["Ga", 0.4942, 0.4992, 0.0025], ["Ga", 0.6652, 0.8278, 0.9967], ["Ga", 0.4909, 0.9947, 0.0011], ["Ga", 0.6512, 0.3255, 0.9983], ["Ga", 0.8312, 0.6661, 0.9979], ["Ga", 0.8235, 0.1598, 0.9978], ["N", 0.1653, 0.6659, 0.0124], ["N", 0.3286, 0.999, 0.0149], ["N", 0.1646, 0.1656, 0.0156], ["N", 0.3264, 0.4965, 0.0152], ["N", 0.4971, 0.8285, 0.0127], ["N", 0.4965, 0.3346, 0.0152], ["N", 0.6667, 0.6648, 0.0134], ["N", 0.8316, 0.9973, 0.0123], ["N", 0.6599, 0.1644, 0.0128], ["N", 0.8254, 0.4936, 0.0118], ["N", 0.001, 0.8325, 0.0118], ["N", 0.9962, 0.3292, 0.0123], ["Ga", 0.1688, 0.6688, 0.0546], ["Ga", 0.3327, 1.0, 0.0551], ["Ga", 0.1665, 0.1662, 0.0555], ["Ga", 0.3324, 0.4996, 0.0553], ["Ga", 0.5006, 0.8327, 0.0538], ["Ga", 0.4996, 0.3335, 0.0553], ["Ga", 0.6672, 0.6676, 0.0541], ["Ga", 0.8327, 0.9989, 0.0536], ["Ga", 0.6657, 0.1666, 0.0539], ["Ga", 0.8297, 0.4992, 0.0544], ["Ga", 0.0005, 0.8336, 0.0536], ["Ga", 0.9995, 0.3307, 0.0547], ["N", 0.0, 0.5, 0.0681], ["N", 0.1667, 0.8333, 0.0681], ["N", 0.0, 0.0, 0.0681], ["N", 0.1667, 0.3333, 0.0681], ["N", 0.3333, 0.6667, 0.0681], ["N", 0.3333, 0.1667, 0.0681], ["N", 0.5, 0.5, 0.0681], ["N", 0.6667, 0.8333, 0.0681], ["N", 0.5, 0.0, 0.0681], ["N", 0.6667, 0.3333, 0.0681], ["N", 0.8333, 0.6667, 0.0681], ["N", 0.8333, 0.1667, 0.0681], ["Ga", 0.0, 0.5, 0.1093], ["Ga", 0.1667, 0.8333, 0.1093], ["Ga", 0.0, 0.0, 0.1093], ["Ga", 0.1667, 0.3333, 0.1093], ["Ga", 0.3333, 0.6667, 0.1093], ["Ga", 0.3333, 0.1667, 0.1093], ["Ga", 0.5, 0.5, 0.1093], ["Ga", 0.6667, 0.8333, 0.1093], ["Ga", 0.5, 0.0, 0.1093], ["Ga", 0.6667, 0.3333, 0.1093], ["Ga", 0.8333, 0.6667, 0.1093], ["Ga", 0.8333, 0.1667, 0.1093], ["N", 0.1667, 0.6667, 0.1228], ["N", 0.3333, 1.0, 0.1228], ["N", 0.1667, 0.1667, 0.1228], ["N", 0.3333, 0.5, 0.1228], ["N", 0.5, 0.8333, 0.1228], ["N", 0.5, 0.3333, 0.1228], ["N", 0.6667, 0.6667, 0.1228], ["N", 0.8333, 1.0, 0.1228], ["N", 0.6667, 0.1667, 0.1228], ["N", 0.8333, 0.5, 0.1228], ["N", 0.0, 0.8333, 0.1228], ["N", 1.0, 0.3333, 0.1228], ["Ga", 0.1667, 0.6667, 0.164], ["Ga", 0.3333, 1.0, 0.164], ["Ga", 0.1667, 0.1667, 0.164], ["Ga", 0.3333, 0.5, 0.164], ["Ga", 0.5, 0.8333, 0.164], ["Ga", 0.5, 0.3333, 0.164], ["Ga", 0.6667, 0.6667, 0.164], ["Ga", 0.8333, 1.0, 0.164], ["Ga", 0.6667, 0.1667, 0.164], ["Ga", 0.8333, 0.5, 0.164], ["Ga", 0.0, 0.8333, 0.164], ["Ga", 1.0, 0.3333, 0.164], ["N", 0.0, 0.5, 0.1774], ["N", 0.1667, 0.8333, 0.1774], ["N", 0.0, 0.0, 0.1774], ["N", 0.1667, 0.3333, 0.1774], ["N", 0.3333, 0.6667, 0.1774], ["N", 0.3333, 0.1667, 0.1774], ["N", 0.5, 0.5, 0.1774], ["N", 0.6667, 0.8333, 0.1774], ["N", 0.5, 0.0, 0.1774], ["N", 0.6667, 0.3333, 0.1774], ["N", 0.8333, 0.6667, 0.1774], ["N", 0.8333, 0.1667, 0.1774], ["Ga", 0.0, 0.5, 0.2186], ["Ga", 0.1667, 0.8333, 0.2186], ["Ga", 0.0, 0.0, 0.2186], ["Ga", 0.1667, 0.3333, 0.2186], ["Ga", 0.3333, 0.6667, 0.2186], ["Ga", 0.3333, 0.1667, 0.2186], ["Ga", 0.5, 0.5, 0.2186], ["Ga", 0.6667, 0.8333, 0.2186], ["Ga", 0.5, 0.0, 0.2186], ["Ga", 0.6667, 0.3333, 0.2186], ["Ga", 0.8333, 0.6667, 0.2186], ["Ga", 0.8333, 0.1667, 0.2186], ["N", 0.1667, 0.6667, 0.2321], ["N", 0.3333, 1.0, 0.2321], ["N", 0.1667, 0.1667, 0.2321], ["N", 0.3333, 0.5, 0.2321], ["N", 0.5, 0.8333, 0.2321], ["N", 0.5, 0.3333, 0.2321], ["N", 0.6667, 0.6667, 0.2321], ["N", 0.8333, 1.0, 0.2321], ["N", 0.6667, 0.1667, 0.2321], ["N", 0.8333, 0.5, 0.2321], ["N", 0.0, 0.8333, 0.2321], ["N", 1.0, 0.3333, 0.2321], ["H", 0.3333, 1.0, 0.2535], ["H", 0.1667, 0.1667, 0.2535], ["H", 0.3333, 0.5, 0.2535], ["H", 0.5, 0.8333, 0.2535], ["H", 0.6667, 0.6667, 0.2535], ["H", 0.6667, 0.1667, 0.2535], ["H", 0.8333, 0.5, 0.2535], ["H", 0.0, 0.8333, 0.2535], ["H", 1.0, 0.3333, 0.2535], ["O", 0.5896, 0.3158, 0.9612], ["La", 0.856, 0.7336, 0.7848], ["La", 0.0064, 0.843, 0.9281], ["O", 0.1747, 0.6139, 0.8576], ["La", 0.8926, 0.5921, 0.6585], ["O", 0.8901, 0.4062, 0.6868], ["B", 0.0792, 0.1185, 0.8793], ["N", 0.432, 0.6524, 0.6981], ["O", 0.6286, 0.8027, 0.6298], ["O", 0.128, 0.7107, 0.7169], ["O", 0.0609, 0.9852, 0.8853], ["O", 0.8453, 0.3627, 0.8423], ["O", 0.7629, 0.6083, 0.8332], ["B", 0.1855, 0.169, 0.6294], ["La", 0.2042, 0.0506, 0.7968], ["O", 0.5196, 0.4376, 0.8287], ["O", 0.0464, 0.8757, 0.6695], ["O", 0.2004, 0.8383, 0.9593], ["B", 0.4575, 0.2468, 0.9486], ["O", 0.7626, 0.168, 0.7801], ["O", 0.9995, 0.4348, 0.9066], ["La", 0.0611, 0.8782, 0.7218], ["N", 0.6236, 0.3819, 0.7549], ["B", 0.4029, 0.5682, 0.9493], ["O", 0.9122, 0.5346, 0.7851], ["N", 0.5049, 0.0127, 0.6332], ["O", 0.4587, 0.1219, 0.7927], ["O", 0.3242, 0.2016, 0.6274], ["La", 0.9607, 0.1734, 0.8019], ["La", 0.5876, 0.8867, 0.7932], ["O", 0.202, 0.2624, 0.7882], ["O", 0.2978, 0.4851, 0.8562], ["La", 0.7738, 0.0202, 0.7291], ["O", 0.1306, 0.463, 0.7423], ["O", 0.6066, 0.6772, 0.8158], ["O", 0.6967, 0.8138, 0.7599], ["O", 0.4406, 0.4635, 0.7536], ["La", 0.6508, 0.5728, 0.9287], ["O", 0.8653, 0.6728, 0.7366], ["B", 0.1903, 0.1764, 0.9599], ["O", 0.1342, 0.453, 0.8205], ["N", 0.2929, 0.3796, 0.6863], ["B", 0.0928, 0.9097, 0.6425], ["O", 0.0959, 0.8347, 0.7743], ["O", 0.0792, 0.7301, 0.9002], ["O", 0.3184, 0.6156, 0.9611], ["O", 0.4698, 0.5125, 0.9647], ["O", 0.4637, 0.2474, 0.9192], ["O", 0.8306, 0.8659, 0.7043], ["La", 0.6577, 0.6542, 0.7193], ["O", 0.5106, 0.935, 0.745], ["La", 0.4871, 0.3429, 0.6664], ["La", 0.2251, 0.6268, 0.9084], ["La", 0.1335, 0.6767, 0.8067], ["O", 0.81, 0.7169, 0.898], ["La", 0.8611, 0.8724, 0.8528], ["O", 0.7453, 0.9845, 0.8317], ["La", 0.8462, 0.9431, 0.6589], ["O", 0.3534, 0.6925, 0.7865], ["O", 0.0075, 0.1342, 0.8575], ["O", 0.8064, 0.1548, 0.9603], ["O", 0.679, 0.5389, 0.6809], ["O", 0.4233, 0.575, 0.9209], ["B", 0.3351, 0.897, 0.9455], ["O", 0.2562, 0.096, 0.7408], ["O", 0.6524, 0.9706, 0.6809], ["O", 0.9561, 0.1581, 0.6916], ["La", 0.6879, 0.1824, 0.6614], ["B", 0.3607, 0.5163, 0.6918], ["La", 0.0542, 0.35, 0.6657], ["B", 0.5259, 0.4148, 0.7557], ["La", 0.7584, 0.1511, 0.8633], ["O", 0.0485, 0.776, 0.8411], ["O", 0.8076, 0.0474, 0.9024], ["La", 0.9808, 0.2425, 0.9254], ["O", 0.1616, 0.2809, 0.6268], ["N", 0.3248, 0.1862, 0.9622], ["B", 0.1962, 0.5108, 0.8461], ["O", 0.1471, 0.8372, 0.6291], ["O", 0.0655, 0.0461, 0.9619], ["La", 0.9319, 0.4971, 0.7353], ["O", 0.525, 0.1977, 0.6928], ["O", 0.6343, 0.1823, 0.9039], ["N", 0.0747, 0.0246, 0.6292], ["O", 0.561, 0.104, 0.8352], ["La", 0.3811, 0.3333, 0.8719], ["O", 0.2946, 0.1377, 0.8494], ["O", 0.9632, 0.9541, 0.808], ["La", 0.3144, 0.6994, 0.7368], ["La", 0.1744, 0.2712, 0.7358], ["La", 0.9041, 0.5581, 0.8713], ["B", 0.4516, 0.0493, 0.8171], ["La", 0.3531, 0.4884, 0.8023], ["O", 0.0229, 0.5043, 0.6309], ["La", 0.4641, 0.8188, 0.6566], ["O", 0.9731, 0.103, 0.7544], ["O", 0.4529, 0.9796, 0.9634], ["O", 0.8602, 0.1639, 0.6322], ["La", 0.2413, 0.9196, 0.8686], ["La", 0.7078, 0.3286, 0.803], ["O", 0.8407, 0.6653, 0.9597], ["B", 0.6281, 0.5739, 0.8269], ["O", 0.1615, 0.2246, 0.8978], ["O", 0.1703, 0.2919, 0.9623], ["N", 0.3599, 0.8728, 0.9177], ["O", 0.3345, 0.9198, 0.8212], ["B", 0.5942, 0.2774, 0.9053], ["O", 0.6586, 0.8143, 0.959], ["O", 0.6535, 0.4067, 0.8928], ["La", 0.4785, 0.1249, 0.7395], ["O", 0.8424, 0.7201, 0.6274], ["O", 0.6757, 0.3679, 0.6318], ["La", 0.6163, 0.965, 0.9312]]}, "definitions": "The barrier for holes is the channel's valence edge less the insulator's, and that for electrons is the insulator's conduction edge less the channel's. By our own rule, the glass's valence edge passes over one filled level for every 20 anions, which in oxides usually puts it 0.2 to 0.7 eV under the highest, and with nitrogen can put it further. Its conduction edge passes over up to as many empty levels that are spread over fewer than ten atoms.", "run_times": ["r²SCAN and HSE06 on the channel's crystal (4 atoms): 11 s on 16 vCPUs (Intel Xeon).", "melt, quench and vibrations of the glass with PET-MAD, 6 runs (97 atoms): 753 to 2,177 s each on 4 vCPUs (AMD EPYC, Intel Xeon).", "r²SCAN relaxation of the glass in the DFT code, 6 runs (97 atoms): 154 to 591 s each on 16 vCPUs (AMD EPYC, Intel Xeon).", "levels of the glass in the DFT code, once with HSE06 and twice with dielectric-dependent PBE0, 6 runs (97 atoms): 219 to 763 s each on 16 vCPUs (AMD EPYC, Intel Xeon).", "melt and quench of the insulator on the channel with PET-MAD, 10 runs (281 atoms): 943 to 2,924 s each on 16 vCPUs (AMD EPYC).", "r²SCAN relaxation of the stack in the DFT code, 10 runs (371 atoms): 449 to 1,200 s each on 16 vCPUs (AMD EPYC, Intel Xeon)."]}